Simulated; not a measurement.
{"formula": "La2Rh2Au3", "space_group": "C2/m", "property": "Bader charges", "method": {"name": "r²SCAN, with Bader's analysis of the density", "program": "our DFT code", "known_error": "In our tests on over 100 crystals, our DFT code's and VASP's mean charges of an element differed by 0.01 e in the median, and by about 0.3 e at most, in perchlorates, where our DFT code's match a calculation with all the electrons."}, "notes": ["Sites are numbered by element in the order of the structure's list, and are given only where an element's atoms differ by 0.05 e or more.", "A Bader charge is not an oxidation state: in a salt it's usually smaller, and in an alloy it also counts how the atoms share the space.", "Our own script averages the atoms' charges, and gives any maximum of the density on a bond between two like atoms of a non-metal or metalloid to those atoms.", "Electrons between the atoms, as in an electride, count as an atom's unless the density has a maximum there.", "The values leave out spin–orbit coupling."], "values": {"mean_charges_e": {"La": 1.49, "Rh": -0.79, "Au": -0.47}, "charges_of_unlike_sites_e": {"Au1": -0.42, "Au2": -0.5}, "mean_basin_volumes_Å3": {"La": 20.8, "Rh": 21.1, "Au": 21.5}}, "structure": {"cell": {"a": 9.619, "b": 4.275, "c": 7.275, "beta": 97.34}, "sites": [["La", "4i", 0.3698, 0, 0.6756], ["Rh", "4i", 0.0894, 0, 0.6516], ["Au", "2a", 0, 0, 0], ["Au", "4i", 0.3133, 0, 0.1136]], "relaxed_in": "r²SCAN", "starting_structure": "a calculated one from the Alexandria database"}, "ground_state": {"method": "r²SCAN", "program": "our DFT code", "energy_above_hull_meV_per_atom": 77, "magnetic_order": "none"}, "run_times": {"this_property": ["Our DFT code, r²SCAN single point with Bader charges (7 atoms, 588 k-points): 34 s on 4 vCPUs (AMD EPYC)."]}}